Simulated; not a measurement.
{"formula": "MgSO4·H2O", "space_group": "C2/c", "property": "large polarons", "method": {"name": "r²SCAN, by Fröhlich's model and Feynman's solution of it, from the band masses, the Born charges and the vibrations at Γ", "program": "dft", "known_error": "In our tests on six simple semiconductors and halides, the electrons' coupling lay within 20% of the value that follows from measurements in five (listed by Devreese, arXiv:cond-mat/0004497) and was half of it in CuCl (whose measured phonon we took from memory), and holes, edges of d or f bands and compounds of Pb, Bi or Po weren't tested."}, "notes": ["Masses are in electron masses, at the polar phonons' energy from each band edge, and α is the Fröhlich coupling. The model leaves out short-range forces, which can trap a carrier whatever its α.", "The remaining notes are on the crystal's structure and ground state.", "The gap in r²SCAN is typically 20 to 30% too narrow, by our tests."], "caution": "Some of these results are doubtful; see the notes after them.", "values": {"electron_frohlich_coupling": 2.41, "electron_polaron_binding_meV": 197, "electron_polaron_mass_m_e": 0.82, "hole_frohlich_coupling": 8.09, "hole_polaron_binding_meV": null, "hole_polaron_mass_m_e": null, "mean_longitudinal_polar_phonon_meV": 79}, "structure": {"cell": {"a": 6.783, "b": 7.775, "c": 7.507, "beta": 116.09}, "sites": [["Mg", "4c", 0.25, 0.25, 0], ["H", "8f", 0.0875, 0.0439, 0.7057], ["S", "4e", 0, 0.4113, 0.25], ["O", "4e", 0, 0.8812, 0.25], ["O", "8f", 0.0259, 0.3037, 0.1013], ["O", "8f", 0.1972, 0.477, 0.8466]], "relaxed_in": "r²SCAN", "starting_structure": "a measured one from the Crystallography Open Database"}, "ground_state": {"method": "r²SCAN", "program": "dft", "energy_above_hull_meV_per_atom": 0, "magnetic_order": "none"}, "notes_on_the_results": {"notes": ["ε∞ is 2.38 and ε₀ is 5.80, and 1/ε∞ − 1/ε₀, as a mean over directions, is 0.244. The longitudinal polar modes that screen most lie between 34 and 155 meV. One mean stands for them only roughly.", "Electrons, at Γ: the conductivity mass is 0.51, and α uses ⟨√m⟩² = 0.51. Summed over the polar modes, α is 2.41, and with a mean phonon of 79 meV the length √(ħ/2mω) is 9.7 Å. The polaron is bound by 197 meV, and its mass is 0.82.", "Holes, at Γ: the conductivity mass is 4.9, and α uses ⟨√m⟩² = 5.6. Summed over the polar modes, α is 8.09, and with a mean phonon of 78 meV the length √(ħ/2mω) is 2.9 Å. The polaron is bound by 768 meV, and its mass is 260. By direction and band, the masses run from about 2.8 to 9.6 or more, so one mass stands for them only roughly. The polaron's binding and mass count as no value, since so strongly coupled a carrier may well trap itself and hop, which a large polaron's model doesn't describe."]}, "run_times": {"this_property": ["r²SCAN DFPT Γ-point phonons, permittivity and Born charges with their ground state (18 atoms, 63 k-points, further k-points of its own for the field's response): 24 s on 16 vCPUs (AMD EPYC).", "r²SCAN single point with band energies (18 atoms, 63 k-points, bands at 105 k-points): 5 s on 16 vCPUs (AMD EPYC).", "Together these used 7.7 vCPU-minutes."]}}